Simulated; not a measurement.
{"formula": "Cs2RbScBi2", "space_group": "Ibam", "property": "effective masses", "method": {"name": "r²SCAN+rVV10 without spin–orbit coupling or phonons, as the bare bands' conductivity masses, averaged over each edge's carriers at 300 K", "program": "The DFT code and BoltzTraP2 26.3.1", "known_error": "Without spin–orbit coupling, masses in compounds of Tl, Pb, Bi, Po or At can be far off, and in our tests on two lead chalcogenides were about four times the measured ones or more."}, "notes": ["A carrier's mass is the harmonic mean over directions.", "The distance to the next band is the least at one k-point, among the states within 0.1 eV of the edge.", "Spin–orbit coupling on its heavy atoms can change the masses markedly.", "The remaining notes are on the crystal's structure and ground state.", "Without spin–orbit coupling, the gap in r²SCAN+rVV10 of a compound of Pb, Bi or Po can be far wider than the real one, as it is in PbTe and Bi₂Te₃.", "With spin–orbit coupling a gap in r²SCAN+rVV10 is usually too narrow, so it needn't be nearer the real one than the gap without."], "structure": {"cell": {"a": 8.495, "b": 17.155, "c": 7.58}, "sites": [["Cs", "8j", 0.2497, 0.3213, 0], ["Rb", "4a", 0, 0, 0.25], ["Sc", "4b", 0.5, 0, 0.25], ["Bi", "8j", 0.1863, 0.5951, 0]], "relaxed_in": "r²SCAN+rVV10", "starting_structure": "a calculated one from the Alexandria database"}, "values": {"electron_mass_mₑ": 0.39, "electron_masses_by_direction_mₑ": {"along a": 0.34, "along b": 0.4, "along c": 0.44}, "electron_density_of_states_mass_mₑ": 0.36, "effective_density_of_conduction_states_at_300_K_per_cm3": 5.4e+18, "conduction_bottom_at": "Γ", "distance_to_the_next_conduction_band_eV": 0.21, "hole_mass_mₑ": 0.7, "hole_masses_by_direction_mₑ": {"along c": 0.34, "along a": 0.8, "along b": 9.3}, "hole_density_of_states_mass_mₑ": 1.2, "effective_density_of_valence_states_at_300_K_per_cm3": 3.3e+19, "valence_top_at": "Γ", "distance_to_the_next_valence_band_eV": 0.45}, "ground_state": {"method": "r²SCAN+rVV10", "program": "dft", "energy_above_hull_meV_per_atom": 0, "magnetic_order": "none"}, "run_times": {"this_property": ["r²SCAN+rVV10 single point with band energies, 6 runs (12 atoms, 48 k-points): from 7 s (bands at 22 k-points) to 26 s (bands at 320 k-points) on 16 vCPUs (AMD EPYC), summing to 1.8 min.", "BoltzTraP2, band interpolation and Boltzmann transport (12 atoms, 5 bands, 285 irreducible k-points): 5 s on 4 vCPUs (AMD EPYC).", "Together these used 29 vCPU-minutes."]}}